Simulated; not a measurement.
{"formula": "BeSnP2", "space_group": "I-42d", "property": "point defect", "of": {"defect": "Al on Sn's site"}, "method": {"name": "HSE06 supercell at one k-point, with the atoms held where r²SCAN left them after a search in PBEsol, and corrected for its size", "program": "VASP 6.6.1, with our DFT code for the band gap and the permittivities, and pydefect 0.10.1 for the correction", "known_error": "Only two deep acceptors' levels were checked, which were 0.06 and 0.13 eV deeper than measured."}, "notes": ["Charges from +1 to −1 were calculated, in a supercell of 48 atoms whose images lie 10.1 Å apart. There, at one mean-value k-point, away from Γ, VASP relaxed ten defect structures with PBEsol, and then, with r²SCAN, the best at each charge that the defect held. A relaxation stops, often at its first step in the second functional, once it is predicted to gain under 4 meV more in the first or 8 meV in the second, and that gain is counted. One that runs out of steps may have up to 50 meV left. The size correction (after Kumagai and Oba) uses a static permittivity of 11.7 to 11.8 by axis.", "Only the nearest neighbours are listed, so longer bonds may be left out.", "A shallow level's depth isn't the hybrid's own, since the model takes its mass and permittivity from the study in r²SCAN.", "The remaining notes are on the crystal's structure and ground state.", "The gap in r²SCAN is typically 20 to 30% too narrow, by our tests."], "caution": "Some of these results are doubtful; see the notes after them.", "structure": {"cell": {"a": 5.408, "c": 10.874}, "sites": [["Be", "4a", 0, 0, 0], ["Sn", "4b", 0, 0, 0.5], ["P", "8d", 0.1986, 0.25, 0.125]], "relaxed_in": "r²SCAN", "starting_structure": "a calculated one from the Materials Project"}, "values": {"host_band_gap_eV": 1.64, "stable_charges": [0, -1], "transition_levels": [{"charges": "0/-1", "above_valence_band_eV": 0.04, "below_conduction_band_eV": 1.6, "kind": "shallow acceptor"}]}, "ground_state": {"method": "r²SCAN", "program": "our DFT code", "energy_above_hull_meV_per_atom": 5, "magnetic_order": "none"}, "notes_on_the_results": {"notes": ["VASP then ran HSE06 on two of the defect's structures and on the perfect cell, with the atoms held. Those are the states that were stable in r²SCAN or might become so, and the hybrid hasn't tested any other charge. The valence-band top is the perfect cell's highest level, moved by r²SCAN's step from its k-point to the true top, and the gap of 1.6 eV is HSE06's by our DFT code. These values leave out spin–orbit coupling, which narrows the ground state's gap by 0.03 eV.", "As the Fermi level rises through the gap, the defect's charge goes from 0 to −1. (0/−1) is shallow: no deeper state of its hole was found, and a hydrogen-like model with a calculated band mass of 0.41 free-electron masses binds it by roughly 0.041 eV. No positive state was found to be stable in the gap.", "Counting from the valence-band top, the study from r²SCAN's energies, in the same gap, has (0/−1) shallow, about 0.041 eV from the valence-band top by a hydrogen-like model.", "At a charge of −1, it has 4 P at 2.38 Å, where Sn had 4 P at 2.52 Å.", "In HSE06 some of the charge is in a band at a charge of 0, so that state is left out.", "These further numbers aren't settled. A state at a charge of 0 isn't counted, since some of the charge is in a band. If it is counted, then by HSE06's own states, at 0 and −1, (0/−1) lies 0.16 eV inside the valence band. The energy of so spread a hole depends on the cell. At its one k-point, the perfect crystal's highest filled level lies 0.54 eV below the valence-band top, and the hole gains up to 0.14 eV by exchange with itself."]}, "run_times": {"this_property": ["Our DFT code, r²SCAN single point (8 atoms, 75 k-points): 6 s on 4 vCPUs (Intel Xeon Platinum 8488C).", "Our DFT code, HSE06 single point with band energies (8 atoms, 5×5×5 k-mesh, bands at 3 k-points): 62 s on 16 vCPUs (AMD EPYC).", "Our DFT code, r²SCAN single point with band energies (8 atoms, 147 k-points, bands at 4 k-points): 7 s on 4 vCPUs (AMD EPYC).", "Our DFT code, r²SCAN DFPT Γ-point phonons, permittivity and Born charges with their ground state (8 atoms, 147 k-points, 8×8×8 k-mesh for the density and further k-points of its own for the field's response): 29 s on 16 vCPUs (AMD EPYC).", "pydefect, finite-size charge corrections, 10 runs: 2 to 3 s each on 4 vCPUs, summing to 22 s.", "Its runs, timed or not, include those on the perfect crystal, and the semilocal search for the defect's structures."]}}